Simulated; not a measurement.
{"series": "Grain boundaries in Ta (bcc): the misorientation of the (111) twin, on other planes through [1-10]", "what_changes": "the plane's inclination to (111)", "about": "These values are gathered from the members' own records, and the series may have further members that aren't given here. A pair of members is compared in the methods that have both. The methods disagree on it if two put it in opposite orders, each by more than any stated margin, and it's otherwise too close to tell if one is within that margin. Signs are counted likewise. A percentage is null where the mean size is within the margin. Agreement between methods doesn't show that they're right.", "quantities": [{"quantity": "the boundary's energy, in J/m²", "methods_and_checks": ["DFT at 0 K in the DFT code, on the lowest form that a search with potentials found, but for any that was set aside. r²SCAN relaxed it, and PBEsol and RPBE are single points, scaled to their own bulk volumes. The parted faces keep the boundary's repeat, with no larger reconstruction, and may keep part of the boundary. This sort missed its lab check, of clean boundaries in metals. The median of three of our higher-energy boundaries stood for a polycrystal. The energies were measured hot, and ours are at 0 K. Works of separation are unchecked."], "members": [{"member": "0.0°, Σ3 (111)[1-10] symmetric tilt boundary", "note": "Few or none of the search's random starts led straight to this form, so a lower one may well exist. The grains are distorted even in their middles (an atom's neighbours lie up to 0.20 Å from their places), so the two boundaries interact. ", "r²SCAN": 1.348, "PBEsol": 1.406, "RPBE": 1.24}, {"member": "13.3°, Σ3 (774)/(558)[1-10] asymmetric tilt boundary", "note": "The grains are distorted even in their middles (an atom's neighbours lie up to 0.18 Å from their places), so the two boundaries interact. ", "r²SCAN": 1.32, "PBEsol": 1.374, "RPBE": 1.221}, {"member": "19.5°, Σ3 (552)/(112)[1-10] asymmetric tilt boundary", "note": "The grains are distorted even in their middles (an atom's neighbours lie up to 0.18 Å from their places), so the two boundaries interact. ", "r²SCAN": 1.197, "PBEsol": 1.26, "RPBE": 1.102}, {"member": "25.2°, Σ3 (441)/(225)[1-10] asymmetric tilt boundary", "note": "A lower candidate was set aside, since its grains had distorted to their middles or its relaxation hadn't ended. The grains are distorted even in their middles (an atom's neighbours lie up to 0.31 Å from their places), so the two boundaries interact. ", "r²SCAN": 1.21, "PBEsol": 1.28, "RPBE": 1.112}, {"member": "35.3°, Σ3 (110)/(114)[1-10] asymmetric tilt boundary", "note": "The grains are distorted even in their middles (an atom's neighbours lie up to 0.17 Å from their places), so the two boundaries interact. ", "r²SCAN": 1.08, "PBEsol": 1.152, "RPBE": 0.993}, {"member": "46.7°, Σ3 (77-2)/(1 1 10)[1-10] asymmetric tilt boundary", "r²SCAN": 1.065, "PBEsol": 1.103, "RPBE": 0.999}, {"member": "54.7°, Σ3 (22-1)/(001)[1-10] asymmetric tilt boundary", "r²SCAN": 0.902, "PBEsol": 0.933, "RPBE": 0.848}, {"member": "60.5°, Σ3 (33-2)/(-1 -1 14)[1-10] asymmetric tilt boundary", "r²SCAN": 0.793, "PBEsol": 0.821, "RPBE": 0.748}, {"member": "64.8°, Σ3 (55-4)/(-1-18)[1-10] asymmetric tilt boundary", "r²SCAN": 0.7, "PBEsol": 0.736, "RPBE": 0.664}, {"member": "70.5°, Σ3 (11-1)/(-1-15)[1-10] asymmetric tilt boundary", "r²SCAN": 0.59, "PBEsol": 0.628, "RPBE": 0.563}, {"member": "74.2°, Σ3 (77-8)/(-1-14)[1-10] asymmetric tilt boundary", "note": "With all its atoms free, the cleaved cell's thin grains or its second boundary changed, and r²SCAN's work of separation was 5.34 J/m². So the half of it around that boundary was held, which can leave the work a few per cent high.", "r²SCAN": 0.532, "PBEsol": 0.56, "RPBE": 0.505}, {"member": "90.0°, Σ3 (112)[1-10] symmetric tilt boundary", "r²SCAN": 0.256, "PBEsol": 0.272, "RPBE": 0.241}], "agreement": {"margin": 0.02, "all methods": {"on_each_member's_sign": {"agree": 12, "disagree": 0}, "on_each_pair's_order": {"agree": 63, "disagree": 0, "too_close_to_tell": 3}}, "PBEsol against r²SCAN": {"on_each_member's_sign": {"agree": 12, "disagree": 0}, "on_each_pair's_order": {"agree": 64, "disagree": 0, "too_close_to_tell": 2}, "mean_difference": 0.0443, "mean_absolute_difference_as_percent_of_the_mean_size": 4.8, "mean_absolute_difference_in_changes_between_members_as_percent_of_their_mean_size": 5.3}, "RPBE against r²SCAN": {"on_each_member's_sign": {"agree": 12, "disagree": 0}, "on_each_pair's_order": {"agree": 63, "disagree": 0, "too_close_to_tell": 3}, "mean_difference": -0.0631, "mean_absolute_difference_as_percent_of_the_mean_size": 6.9, "mean_absolute_difference_in_changes_between_members_as_percent_of_their_mean_size": 9.7}}}, {"quantity": "the work of separation, in J/m²", "methods_and_checks": ["DFT at 0 K in the DFT code, on the lowest form that a search with potentials found, but for any that was set aside. r²SCAN relaxed it, and PBEsol and RPBE are single points, scaled to their own bulk volumes. The parted faces keep the boundary's repeat, with no larger reconstruction, and may keep part of the boundary. This sort missed its lab check, of clean boundaries in metals. The median of three of our higher-energy boundaries stood for a polycrystal. The energies were measured hot, and ours are at 0 K. Works of separation are unchecked."], "members": [{"member": "0.0°, Σ3 (111)[1-10] symmetric tilt boundary", "note": "Few or none of the search's random starts led straight to this form, so a lower one may well exist. The grains are distorted even in their middles (an atom's neighbours lie up to 0.20 Å from their places), so the two boundaries interact. ", "r²SCAN": 4.56, "PBEsol": 4.61, "RPBE": 3.91}, {"member": "13.3°, Σ3 (774)/(558)[1-10] asymmetric tilt boundary", "note": "The grains are distorted even in their middles (an atom's neighbours lie up to 0.18 Å from their places), so the two boundaries interact. ", "r²SCAN": 4.58, "PBEsol": 4.62, "RPBE": 3.92}, {"member": "19.5°, Σ3 (552)/(112)[1-10] asymmetric tilt boundary", "note": "The grains are distorted even in their middles (an atom's neighbours lie up to 0.18 Å from their places), so the two boundaries interact. ", "r²SCAN": 4.56, "PBEsol": 4.6, "RPBE": 3.91}, {"member": "25.2°, Σ3 (441)/(225)[1-10] asymmetric tilt boundary", "note": "A lower candidate was set aside, since its grains had distorted to their middles or its relaxation hadn't ended. The grains are distorted even in their middles (an atom's neighbours lie up to 0.31 Å from their places), so the two boundaries interact. ", "r²SCAN": 4.57, "PBEsol": 4.61, "RPBE": 3.92}, {"member": "35.3°, Σ3 (110)/(114)[1-10] asymmetric tilt boundary", "note": "The grains are distorted even in their middles (an atom's neighbours lie up to 0.17 Å from their places), so the two boundaries interact. ", "r²SCAN": 4.39, "PBEsol": 4.43, "RPBE": 3.77}, {"member": "46.7°, Σ3 (77-2)/(1 1 10)[1-10] asymmetric tilt boundary", "r²SCAN": 4.53, "PBEsol": 4.63, "RPBE": 3.88}, {"member": "54.7°, Σ3 (22-1)/(001)[1-10] asymmetric tilt boundary", "r²SCAN": 4.63, "PBEsol": 4.76, "RPBE": 3.98}, {"member": "60.5°, Σ3 (33-2)/(-1 -1 14)[1-10] asymmetric tilt boundary", "r²SCAN": 4.9, "PBEsol": 5.02, "RPBE": 4.22}, {"member": "64.8°, Σ3 (55-4)/(-1-18)[1-10] asymmetric tilt boundary", "r²SCAN": 5.1, "PBEsol": 5.19, "RPBE": 4.39}, {"member": "70.5°, Σ3 (11-1)/(-1-15)[1-10] asymmetric tilt boundary", "r²SCAN": 5.24, "PBEsol": 5.35, "RPBE": 4.54}, {"member": "74.2°, Σ3 (77-8)/(-1-14)[1-10] asymmetric tilt boundary", "note": "With all its atoms free, the cleaved cell's thin grains or its second boundary changed, and r²SCAN's work of separation was 5.34 J/m². So the half of it around that boundary was held, which can leave the work a few per cent high.", "r²SCAN": 5.36, "PBEsol": 5.47, "RPBE": 4.64}, {"member": "90.0°, Σ3 (112)[1-10] symmetric tilt boundary", "r²SCAN": 5.55, "PBEsol": 5.66, "RPBE": 4.84}], "agreement": {"margin": 0.04, "all methods": {"on_each_member's_sign": {"agree": 12, "disagree": 0}, "on_each_pair's_order": {"agree": 56, "disagree": 0, "too_close_to_tell": 10}}, "PBEsol against r²SCAN": {"on_each_member's_sign": {"agree": 12, "disagree": 0}, "on_each_pair's_order": {"agree": 56, "disagree": 0, "too_close_to_tell": 10}, "mean_difference": 0.0817, "mean_absolute_difference_as_percent_of_the_mean_size": 1.7, "mean_absolute_difference_in_changes_between_members_as_percent_of_their_mean_size": 9.5}, "RPBE against r²SCAN": {"on_each_member's_sign": {"agree": 12, "disagree": 0}, "on_each_pair's_order": {"agree": 56, "disagree": 0, "too_close_to_tell": 10}, "mean_difference": -0.671, "mean_absolute_difference_as_percent_of_the_mean_size": 13.9, "mean_absolute_difference_in_changes_between_members_as_percent_of_their_mean_size": 8.4}}}, {"quantity": "the excess volume, in Å³/Å²", "methods_and_checks": ["DFT at 0 K in the DFT code, on the lowest form that a search with potentials found, but for any that was set aside. r²SCAN relaxed it, and PBEsol and RPBE are single points, scaled to their own bulk volumes. The parted faces keep the boundary's repeat, with no larger reconstruction, and may keep part of the boundary. This sort missed its lab check, of clean boundaries in metals. The median of three of our higher-energy boundaries stood for a polycrystal. The energies were measured hot, and ours are at 0 K. Works of separation are unchecked."], "members": [{"member": "0.0°, Σ3 (111)[1-10] symmetric tilt boundary", "note": "Few or none of the search's random starts led straight to this form, so a lower one may well exist. The grains are distorted even in their middles (an atom's neighbours lie up to 0.20 Å from their places), so the two boundaries interact. ", "r²SCAN": 0.2}, {"member": "13.3°, Σ3 (774)/(558)[1-10] asymmetric tilt boundary", "note": "The grains are distorted even in their middles (an atom's neighbours lie up to 0.18 Å from their places), so the two boundaries interact. ", "r²SCAN": 0.15}, {"member": "19.5°, Σ3 (552)/(112)[1-10] asymmetric tilt boundary", "note": "The grains are distorted even in their middles (an atom's neighbours lie up to 0.18 Å from their places), so the two boundaries interact. ", "r²SCAN": 0.19}, {"member": "25.2°, Σ3 (441)/(225)[1-10] asymmetric tilt boundary", "note": "A lower candidate was set aside, since its grains had distorted to their middles or its relaxation hadn't ended. The grains are distorted even in their middles (an atom's neighbours lie up to 0.31 Å from their places), so the two boundaries interact. ", "r²SCAN": 0.23}, {"member": "35.3°, Σ3 (110)/(114)[1-10] asymmetric tilt boundary", "note": "The grains are distorted even in their middles (an atom's neighbours lie up to 0.17 Å from their places), so the two boundaries interact. ", "r²SCAN": 0.16}, {"member": "46.7°, Σ3 (77-2)/(1 1 10)[1-10] asymmetric tilt boundary", "r²SCAN": 0.12}, {"member": "54.7°, Σ3 (22-1)/(001)[1-10] asymmetric tilt boundary", "r²SCAN": 0.09}, {"member": "60.5°, Σ3 (33-2)/(-1 -1 14)[1-10] asymmetric tilt boundary", "r²SCAN": 0.08}, {"member": "64.8°, Σ3 (55-4)/(-1-18)[1-10] asymmetric tilt boundary", "r²SCAN": 0.07}, {"member": "70.5°, Σ3 (11-1)/(-1-15)[1-10] asymmetric tilt boundary", "r²SCAN": 0.05}, {"member": "74.2°, Σ3 (77-8)/(-1-14)[1-10] asymmetric tilt boundary", "note": "With all its atoms free, the cleaved cell's thin grains or its second boundary changed, and r²SCAN's work of separation was 5.34 J/m². So the half of it around that boundary was held, which can leave the work a few per cent high.", "r²SCAN": 0.05}, {"member": "90.0°, Σ3 (112)[1-10] symmetric tilt boundary", "r²SCAN": 0.04}]}]}